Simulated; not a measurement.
{"formula": "Zr4Cu3Ga", "space_group": "Pmm2", "property": "orbital make-up of the electronic states", "method": {"name": "r²SCAN, with Löwdin's projections of the states", "program": "our DFT code", "known_error": "In our tests on 61 crystals, our DFT code and VASP agreed within 0.05 eV on a centre and 1 point on a share nine times in ten, but another choice of orbitals often changes a share by 10 to 60% of itself, and typically moves a centre by 0.1 eV, or by 0.3 for an early metal's d and 0.7 for a metal's p."}, "notes": ["Our DFT code projects the states on free atoms' orbitals, made orthogonal by Löwdin's method, and our own script averages over energy, so counts and shares are approximate.", "A shell's centre is the mean energy of the middle 80% of its filled states, over all its element's atoms, and its marks are the means around their 10% and 90% points. Its count includes its share of the bonds, so a formally empty shell has one too.", "Energies are from the Fermi level, and states are counted down to −12 eV, or −17 for Zr 4d, Ga 4s and Ga 4p. A shell may have gaps between its marks, so its centre is a mean and needn't be a level. Weight in a distant band can pull a mark far out, and the centre too.", "Densities of states are of both spins, and are converged to about 5%, except beside narrow peaks and in dips. Those at the Fermi level are averaged over about 0.1 eV, so beside a steep edge they take in its tail.", "The rest of the states lies in shells that aren't named, such as most elements' outer s, or in no orbital, as between the atoms. Most metals' empty p shells aren't projected on, so their neighbours' counts and shares take in part of that weight."], "caution": "The crystal's structure or ground state is in some doubt; see the notes after the results.", "values": {"filled_shells": {"Zr 4d": {"electrons_per_atom": 3.1, "centre_eV": -1.73, "lower_mark_eV": -4.5, "upper_mark_eV": -0.2}, "Cu 3d": {"electrons_per_atom": 9.6, "centre_eV": -3.55, "lower_mark_eV": -4.2, "upper_mark_eV": -2.8}, "Ga 4s": {"electrons_per_atom": 1.2, "centre_eV": -6.69, "lower_mark_eV": -8.2, "upper_mark_eV": -2.8}, "Ga 4p": {"electrons_per_atom": 2.6, "centre_eV": -2.4, "lower_mark_eV": -5.1, "upper_mark_eV": -0.5}}, "states_at_the_fermi_level_per_eV_per_atom": 0.89, "mean_states_per_eV_per_atom_in_ranges_from_the_fermi_level": {"−1.5 to 0 eV": 0.82, "−0.3 to 0 eV": 0.93, "0 to 0.3 eV": 0.91, "0 to 1.5 eV": 0.75}, "shares_at_the_fermi_level_percent": {"Zr 4d": 72, "Cu 3d": 7, "Ga 4p": 5, "the rest": 16}, "states_at_the_fermi_level_per_eV_per_atom_of_its_element": {"Zr 4d": 1.29, "Cu 3d": 0.16, "Ga 4s": 0.019, "Ga 4p": 0.36}}, "structure": {"cell": {"a": 3.358, "b": 4.088, "c": 10.439}, "sites": [["Zr", "1a", 0, 0, 0], ["Zr", "1b", 0, 0.5, 0.315], ["Zr", "1c", 0.5, 0, 0.5085], ["Zr", "1d", 0.5, 0.5, 0.8045], ["Cu", "1a", 0, 0, 0.7268], ["Cu", "1b", 0, 0.5, 0.5864], ["Cu", "1c", 0.5, 0, 0.2293], ["Ga", "1d", 0.5, 0.5, 0.086]], "relaxed_in": "r²SCAN", "starting_structure": "a calculated one from the Alexandria database"}, "ground_state": {"method": "r²SCAN", "program": "our DFT code", "energy_above_hull_meV_per_atom": 55, "magnetic_order": "ferromagnetic", "kind_of_order_is_decided_in_this_method": false}, "notes_on_the_results": {"notes": ["Within 1.5 eV of the Fermi level the density of states, per eV and atom and averaged over about 0.1 eV, is highest (1.04) at −0.75 eV. It stays above half of that from −2.08 to +1.23 eV, which reaches beyond those 1.5 eV. Within 1.5 eV of the Fermi level it is lowest (0.41) at the upper end of that range.", "The remaining notes are on the crystal's structure and ground state.", "The magnetic order is undecided, since the lowest states are too close to rank with confidence. DFT often gives a metal weak moments that the real one lacks, so this one's may not be real."]}, "run_times": {"this_property": ["Our DFT code, r²SCAN single point with density of states (8 atoms, 396 k-points, 2,240-point k-mesh for the density of states, spin-polarised): 2.4 min on 16 vCPUs (AMD EPYC)."]}}